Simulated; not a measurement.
{"formula": "ScPSe3S", "space_group": "P-1", "property": "point defect", "of": {"defect": "Br on Se's site", "site": ["Se", "2i", 0.4127, 0.2636, 0.374]}, "method": {"name": "r²SCAN+rVV10 supercell at one k-point, searched from several starting structures in PBEsol, corrected for its size, and set against HSE06's band edges", "program": "VASP 6.6.1, with our DFT code for the band edges and the permittivity, and pydefect 0.10.1 for the correction"}, "notes": ["Charges from +1 to −1 were calculated, in a supercell of 48 atoms whose images lie 10.5 Å apart. There, at one mean-value k-point, away from Γ, VASP relaxed 13 defect structures with PBEsol, and then, with r²SCAN+rVV10, the best at each charge that the defect held. A relaxation stops, often at its first step in the second functional, once it is predicted to gain under 4 meV more in the first or 8 meV in the second, and that gain is counted. One that runs out of steps may have up to 50 meV left. The size correction (after Kumagai and Oba) uses a static permittivity of 5.7 to 13.4 by axis. Of three sites it is on the one that is lowest at a charge of +1, by 0.11 and 0.12 eV in PBEsol. Its other charges were started only there, and on another site its levels may differ.", "Br₂ is taken as no richer than at 1000 K and 1 bar, and all else is at 0 K.", "The remaining notes are on the crystal's structure and ground state.", "The gap in r²SCAN+rVV10 is typically 20 to 30% too narrow, by our tests."], "caution": "Some of these results are doubtful; see the notes after them.", "values": {"host_band_gap_eV": 2.0, "stable_charges": [1, 0, -1], "transition_levels": [{"charges": "+1/0", "above_valence_band_eV": 1.21, "below_conduction_band_eV": 0.79}, {"charges": "0/-1", "above_valence_band_eV": 1.38, "below_conduction_band_eV": 0.62}], "formation_energy_with_fermi_level_at_valence_band_top_eV": {"+1": 0.19, "0": 1.4, "-1": 2.78}, "formation_energy_with_fermi_level_in_mid_gap_eV": 1.19, "growth_for_these_energies": {"favours_the_defect": "most", "chemical_potentials_from_elements_at_0_K_eV": {"Br": -1.08, "Se": -0.01}, "in_equilibrium_with": ["Br₂ gas at 1000 K and 1 bar", "solid P₂Se₇ (structure by analogy)", "solid P₂Se₃ (structure by analogy)"]}, "unpaired_electrons": {"+1": 0, "0": 1, "-1": 0}, "capture_of_a_carrier": {"charge_before": 0, "captures": "hole", "zero_phonon_line_eV": 1.21, "relaxation_energy_eV": 0.55, "mean_phonon_energy_meV": 19, "huang_rhys_factor": 29.4, "classical_barrier_to_nonradiative_capture_eV": 0.2, "emission_peak_if_radiative_eV": 0.66, "emission_width_at_300_K_eV": 0.4}}, "structure": {"cell": {"a": 6.499, "b": 6.728, "c": 6.955, "alpha": 84.63, "beta": 89.45, "gamma": 78.54}, "sites": [["Sc", "2i", 0.2114, 0.1869, 0.0653], ["P", "2i", 0.3133, 0.7764, 0.8094], ["Se", "2i", 0.0642, 0.0531, 0.7401], ["Se", "2i", 0.119, 0.5439, 0.787], ["Se", "2i", 0.4127, 0.2636, 0.374], ["S", "2i", 0.4138, 0.7886, 0.0874]], "relaxed_in": "r²SCAN+rVV10", "starting_structure": "a calculated one from the Open Quantum Materials Database"}, "ground_state": {"method": "r²SCAN+rVV10", "program": "our DFT code", "energy_above_hull_meV_per_atom": 5, "magnetic_order": "none"}, "notes_on_the_results": {"notes": ["Aligned by the mean electrostatic potential, HSE06's valence-band top lies 0.27 eV below r²SCAN+rVV10's, and its conduction-band bottom 0.31 eV above r²SCAN+rVV10's, whose gap is 1.42 eV with the supercell's settings. Unless it is said below, a deep level stays put while those edges move, so its depth changes by that edge's shift.", "At a charge of +1, it has 1 P at 2.33 Å and 1 Sc at 2.81 Å, where Se had 1 P at 2.17 Å and 1 Sc at 2.67 Å. At a charge of 0, with one unpaired electron and 74% of the atoms' spin on one P, one Br and two Se, it has 1 Sc at 2.62 Å and 1 P at 2.67 Å, where Se had 1 P at 2.17 Å and 1 Sc at 2.67 Å, and lies 0.4 Å off the site. At a charge of −1, it has 1 Sc at 2.53 Å and 1 P at 2.87 Å, where Se had 1 P at 2.17 Å and 1 Sc at 2.67 Å, and lies 0.6 Å off the site.", "These energies put the crystal 5 meV per atom above its competing phases of other formulas, which is within the functional's error, so it is taken as level with them, which narrows the chemical potentials' range or fixes them.", "At a charge of 0 the defect can capture a hole from the valence-band top, which frees 1.21 eV. The atoms then move, by 5.1 amu^½ Å in mass-weighted distance, and give 0.55 eV to phonons, so the emission peaks at 0.66 eV. Of that relaxation, 0.06 eV is the correction for the cell's size, mostly for the ions' polarisation beyond it. The motion and its forces are only those within the cell. By the forces that set off that motion, the phonons' mean energy is 19 meV, and so the Huang–Rhys factor is 29. That makes the band 0.24 eV wide at half its height in the cold, and 0.40 eV at 300 K. The two states' parabolas cross 0.20 eV up, which is the classical barrier to capture without light. Any error in HSE06's gap passes into these energies. Stiff modes rule the phonons' mean energy, so the Huang–Rhys factor is a lower bound. The hole is taken from its band's edge, though by this method it first traps itself in this crystal, by 0.16 eV, which would lower the zero-phonon line by as much. In our tests in GaN, this method's emission peaks were 0.15 to 0.9 eV too low.", "These further numbers aren't settled. At a charge of 0 the search for a trapped electron found one that is bound by 0.81 eV, but only 22% of it lies on its leading atom. The distortion that traps the electron costs 0.47 eV, so that its light would peak at 0.72 eV.", "The charge 0 is stable by only 0.08 eV, which is within this method's error, so it may not be stable at all. Only the nearest neighbours are listed, so longer bonds may be left out."], "on_the_method": {"known_error": "Twenty donors' levels were 0.15 eV from measured ones on average, but the seven deeper than 0.1 eV were 0.4 off and the worst 1.4; formation energies were 0.5 eV off for Schottky and Frenkel pairs, nearly all in halides, and a like calculation of neutral oxygen vacancies was 0.8 eV off."}}, "run_times": {"this_property": ["Our DFT code, r²SCAN single point (12 atoms, 36 k-points): 13 s on 4 vCPUs (AMD EPYC).", "Our DFT code, r²SCAN single point (12 atoms, 144 k-points): 13 s on 16 vCPUs (AMD EPYC).", "Our DFT code, r²SCAN single point with band energies (12 atoms, 36 k-points, bands at 101 k-points): 11 s on 16 vCPUs (AMD EPYC).", "Our DFT code, r²SCAN single point with band energies (12 atoms, 36 k-points, bands at 22 k-points): 18 s on 4 vCPUs (AMD EPYC).", "Our DFT code, HSE06 single point with band energies (12 atoms, 60 k-points, bands at 2 k-points): 2.8 min on 32 vCPUs (Intel Xeon).", "Our DFT code, r²SCAN single point with band energies (12 atoms, 72 k-points, bands at 4 k-points): 15 s on 4 vCPUs (AMD EPYC).", "Our DFT code, r²SCAN DFPT Γ-point phonons, permittivity and Born charges with their ground state (12 atoms, 60 k-points, further k-points of its own for the field's response): 69 s on 16 vCPUs (AMD EPYC).", "pydefect, finite-size charge corrections, 21 runs: 2 to 3 s each on 4 vCPUs (AMD EPYC), summing to 45 s.", "Its runs, timed or not, include those on the perfect crystal, and any on an element, but not those behind its hull of competing phases."]}}